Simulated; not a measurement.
{"formula": "Hf2NbFe8Al", "space_group": "R3m", "property": "electric field gradients and quadrupole couplings", "method": {"name": "r²SCAN", "program": "dft", "known_error": "In our tests on 74 crystals, none a known magnet or with a U, 83 quadrupole couplings lay typically 10% from the measured ones, but small ones can be far off, and in four salts with nearly degenerate d orbitals Fe's Mössbauer splittings were mostly 1.6 to 3 times too large."}, "notes": ["The gradients are for atoms at rest. Vzz is the tensor's principal value of largest size. A coupling is the size of eQVzz/h, for the isotope's tabulated quadrupole moment Q (Stone, IAEA, INDC(NDS)-0833, 2021). A site's number counts its element's sites in the structure's order.", "Spin–orbit coupling is left out, which can move the gradients at and beside Hf. In our tests it moved some heavy elements' by next to nothing, and Bi's in Bi₂Se₃ by over half.", "The gradients are those of the magnetic state, whose order, uneven filling of the orbitals or slight distortion can give a site a gradient or an asymmetry that the structure's symmetry forbids. Where it makes a site's atoms differ, the largest is given. An NQR line leaves out the hyperfine field of that order, which would split it.", "The remaining notes are on the crystal's structure and ground state.", "r²SCAN puts the magnetic metals Cr, Fe and Co too low in energy beside many of their compounds, so one that has been made can seem unstable, most of all where that element is among its competing phases.", "r²SCAN can give a metal moments that are too large, or that the real one lacks, and can choose the wrong order."], "values": {"sites": {"Hf1": {"Vzz_1e21_V_per_m2": -1.89, "asymmetry": 0.0, "isotope": "177Hf", "quadrupole_coupling_size_MHz": 154, "highest_NQR_line_MHz": 33.1}, "Hf2": {"Vzz_1e21_V_per_m2": -0.42, "asymmetry": 0.0, "isotope": "177Hf", "quadrupole_coupling_size_MHz": 34.3, "highest_NQR_line_MHz": 7.34}, "Nb": {"Vzz_1e21_V_per_m2": 1.72, "asymmetry": 0.0, "isotope": "93Nb", "quadrupole_coupling_size_MHz": 13.3, "highest_NQR_line_MHz": 2.22}, "Fe1": {"Vzz_1e21_V_per_m2": -6.12, "asymmetry": 0.0}, "Fe2": {"Vzz_1e21_V_per_m2": -5.8, "asymmetry": 0.0}, "Fe3": {"Vzz_1e21_V_per_m2": -6.21, "asymmetry": 0.23}, "Fe4": {"Vzz_1e21_V_per_m2": -6.63, "asymmetry": 0.24}, "Al": {"Vzz_1e21_V_per_m2": -0.25, "asymmetry": 0.0, "Vzz_axis": "along c (towards a neighbouring Nb)", "isotope": "27Al", "quadrupole_coupling_size_MHz": 0.884, "highest_NQR_line_MHz": 0.265}}}, "structure": {"cell": {"a": 4.887, "c": 23.946}, "sites": [["Hf", "3a", 0, 0, 0], ["Hf", "3a", 0, 0, 0.1279], ["Nb", "3a", 0, 0, 0.5063], ["Fe", "3a", 0, 0, 0.3143], ["Fe", "3a", 0, 0, 0.815], ["Fe", "9b", 0.167, 0.833, 0.3979], ["Fe", "9b", 0.1672, 0.8328, 0.8985], ["Al", "3a", 0, 0, 0.6279]], "relaxed_in": "r²SCAN", "starting_structure": "a calculated one, made by putting other elements into a structure from the Materials Project or the Crystallography Open Database and relaxing it with the learned potential PET-OMat"}, "ground_state": {"method": "r²SCAN", "program": "dft", "energy_above_hull_meV_per_atom": 31, "magnetic_order": "ferrimagnetic"}, "notes_on_the_results": {"notes": ["By Löwdin's projections, Al's p orbital along the axis of Vzz holds 0.91 electrons, and the two across it 0.90 each on average. These counts move charge from anions to cations, so they compare only between sites with like neighbours, and to about 0.03 electron. In our tests an imbalance of under 0.2 electron followed the gradient poorly.", "At Hf1, Hf2, Nb, Fe1, Fe2, Fe3 and Fe4, a coarser mesh of k-points may change the gradient by up to a quarter, or by 0.04 × 10²¹ V/m² where it is small."]}, "run_times": {"this_property": ["r²SCAN single point with electric field gradients, 2 runs (12 atoms, spin-polarised): 53 s (500 k-points) and 1.8 min (1,323 k-points) on 16 vCPUs (AMD EPYC).", "r²SCAN single point (12 atoms, 500 k-points, spin-polarised): 62 s on 16 vCPUs (AMD EPYC).", "Together these used 60 vCPU-minutes."]}}